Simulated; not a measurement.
{"subject": "4H-SiC with Sn on 1.56% of the C sites (7.6×10²⁰ cm⁻³)", "series": ["Dopants on 1.56% of the C sites of 4H-SiC (7.6×10²⁰ cm⁻³)", "Sn on C in 4H-SiC"], "host": {"name": "4H-SiC", "space_group": "P6_3mc", "conventional_vectors_ang": {"a": [1.539, -2.665, 0.0], "b": [-3.078, 0.0, 0.0], "c": [0.0, 0.0, -10.077]}, "about": "Its lattice was relaxed beforehand in our DFT code, with r²SCAN.", "conduction_edge_at": "M", "valence_edge_at": "Γ"}, "cell": {"about": "One neutral dopant in a periodic cell with the undoped lattice, so the dopants form an ordered array, all of them substitutional, with no pairs, clusters or compensating defects. It doesn't show whether so much can be dissolved, or how much of it would be active in a real sample. In particular, one neutral dopant can't form a negative DX centre by taking another's electron.", "formula": "Si64C63Sn", "nearest_dopants_apart_ang": 10.1, "vectors_ang": [[0.0, 0.0, 10.077], [12.311, 0.0, 0.0], [-6.156, 10.662, 0.0]]}, "structure": {"method": "r²SCAN in VASP 6.6.1 (our patched build), on a k-mesh of 3×3×3, through Γ, with our own optimiser. PBEsol first relaxed 12 starts with no symmetry in a cell of 72 atoms: the dopant on each of the 2 distinct sites, and on the best one or two, with its neighbours moved out or in, with a bond broken in either of two ways, and shaken. r²SCAN then relaxed the lowest few there, each with the symmetry that it nearly had, and the best once more with no symmetry and a bond stretched. The lowest, and up to three others that might be lower at this concentration, were then relaxed in this cell. A form with less symmetry is taken only if it's lower by about 0.03 eV. In r²SCAN, a dopant whose valence differs from the replaced atom's began with a moment, and unless one is given lost it, or was lower without it. A hybrid's own relaxation, which wasn't run, might trap a carrier that this leaves free.", "site": "C 2b, beside 4 Si (hexagonal)", "point_group": "3m", "keeps_the_site's_symmetry": true, "dopant's_move_ang": 0.01, "bonds_ang": ["Si 2.271", "Si 2.271", "Si 2.271", "Si 2.288"], "the_replaced_atom's_bonds_ang": ["Si 1.883", "Si 1.883", "Si 1.883", "Si 1.895"], "atoms_near_the_dopant_ang": ["Sn 0.000 0.000 0.000", "Si 1.851 1.069 0.768", "Si -1.851 1.069 0.768", "Si 0.000 -2.137 0.768", "Si 0.000 0.000 -2.288", "C -1.592 2.750 0.005", "C 1.585 -2.754 0.005", "C 3.177 0.004 0.005", "C 1.592 2.750 0.005", "C -3.177 0.004 0.005", "C -1.585 -2.754 0.005", "C 1.596 0.921 2.614", "C -1.595 0.921 2.614", "C 0.000 -1.842 2.614", "C 1.594 0.920 -2.617", "C -1.594 0.920 -2.617", "C 0.000 -1.840 -2.617", "Si 0.000 3.560 0.630", "Si 3.083 -1.780 0.630", "Si -3.083 -1.780 0.630", "Si -1.552 2.668 -1.896", "Si 1.535 -2.678 -1.896", "Si 3.087 0.010 -1.896", "Si 1.552 2.668 -1.896", "Si -3.087 0.010 -1.896", "Si -1.535 -2.678 -1.896", "Si 1.551 -0.895 3.154", "Si 0.000 1.791 3.154", "Si -1.551 -0.895 3.154"], "other_forms": [{"energy_over_it_eV": 0.03, "site": "C 2a, beside 4 Si (quasi-cubic)", "point_group": "3m", "keeps_the_site's_symmetry": true, "dopant's_move_ang": 0.04, "bonds_ang": ["Si 2.272", "Si 2.276", "Si 2.276", "Si 2.276"]}], "notes": ["Another site or form lies close, and the other methods might prefer it."]}, "lattice_strain": {"method": "r²SCAN in VASP 6.6.1 (our patched build): the doped cell's stress, less the undoped cell's and corrected for the plane waves' cutoff and the forces left on its atoms, over the host's stiffness. This is the strain that would free the cell, to first order, averaged over the dopant's orientations. It includes the free carriers' own effect. The bands below are at the undoped lattice, and the gap's further change is the undoped host's under this strain, in r²SCAN.", "known_error": "Against measured lattices, for 17 dopants in Si, Ge, diamond, GaAs, GaSb and two oxides, the median error in the strain over the dopants' density was 0.25 Å³, or 9%, with every sign right, which passed our check. In those oxides, Nb's in SrTiO₃ was 1% too large, and Sn's in In₂O₃ 37% too small. It has no layered host.", "mean_linear_strain_percent": 0.606, "by_axis_percent": {"across c": 0.598, "along c": 0.622}, "linear_strain_over_the_dopants'_density_ang3": 8.01, "gap's_further_change_eV": -0.01}, "bands": {"method": "Each method is a self-consistent run in VASP 6.6.1 (our patched build) on the structure above, with a Gaussian smearing of 0.08 eV and no spin–orbit coupling. Our own script unfolds its orbitals by projecting them on the host's Bloch states. A doped cell's band edge is where most of the weight of the host's edge state has gone, so the dopant's own states may lie in the gap beyond it. Where the dopant splits degenerate states, an edge or valley is the mean of those that fold onto one k-point of the cell. Changes are from the same cell with no dopant, and an edge's own shift is against the mean potential at the cores of the host's atoms beyond the dopant's neighbours. A share on an atom is that of the weight within all the atoms' spheres. Carriers count as free where over half of their orbital (or 35%, if that gives a whole number of them) lies on the host's few states nearest the edge, or nearly all on its nearest dozen, and the edge itself holds some. Two filled orbitals that share one such state evenly count as one. The plane waves reach 430 eV, with the PAW files C_GW, Si_GW and Sn_d. The array folds host states near the conduction edge onto each other, and the dopant's self-consistent potential mixes them. The scattering potential is the root-mean-square matrix element between those that first become nearly level, about 0.00 eV from the edge and 1.18 Å⁻¹ apart, times the cell's volume. Where a second band is nearly level at the same wavevector, the mean includes the element with it too, which may be zero by symmetry. In the Born approximation the rate of scattering between them goes as its square. It isn't a mobility, and says nothing of scattering between other states. It's left out where the dopant mixes them strongly with further levels. Levels are from the doped cell's valence edge, and their ranges are over the k-points that were run. The dopant's own are the states with over a quarter of their weight on it, within the energies that were looked at.", "known_error": "For 11 isovalent dopants in tetrahedral hosts and In₂O₃, HSE06's change of gap, with the lattice free, always had the measured sign, and a median error of 0.02 eV, or 18% (15 to 34% in the meta-GGAs). It missed our check on the differences between one host's dopants. In our tests on F in ZnO and Al in Si, a cutoff of 620 eV with finer grids moved the meta-GGAs' change of gap, Fermi level and mass by at most 1%. For Al in 54 atoms of Si, a finer k-mesh moved HSE06's by 3%, 1% and under 1%. The array's shape matters. For 147 dopants in two shapes of cell, scaled to one concentration, r²SCAN's change of gap differed by a median of 0.012 eV (28% of it), and for one in ten by over 0.04 eV, or more than its own size.", "HSE06, a screened hybrid": {"k_mesh": "2×2×2, shifted off Γ", "spin": "It was run without spin.", "outcome": "It gives no free carriers.", "undoped_gap_eV": 3.136, "gap_change_eV": 0.108, "conduction_edge": {"shift_eV": -0.039, "weight_kept_percent": 93, "on_the_dopant_percent": 2.3, "split_between": [{"shift_eV": -0.186, "weight_percent": 28}, {"shift_eV": 0.025, "weight_percent": 69}]}, "valence_edge": {"shift_eV": -0.147, "weight_kept_percent": 80, "on_the_dopant_percent": 1.7, "split_between": [{"shift_eV": -0.147, "weight_percent": 80}, {"shift_eV": 1.003, "weight_percent": 16}]}, "gap_between_the_cell's_filled_and_empty_bands_at_the_k_points_run_eV": 1.947, "conduction_band_at_the_level_that_one_electron_for_each_dopant_would_reach": {"slope_over_the_undoped_band's": 0.98, "at_each_pair_of_k_points": [0.99, 0.98], "with_only_the_seven_nearest_put_down_to_the_array": 0.98, "with_the_array's_own_slowing": 0.98, "weight_kept_percent": 96, "on_the_dopant_percent": 2.9, "mostly_in_its_shell": "p", "on_the_replaced_atom_when_undoped_percent": 0.3}, "scattering_potential_for_electrons_eV_ang3": 90.0, "impurity_bands_in_the_gap": [{"range_at_its_few_k_points_eV": [0.62, 1.15], "on_the_dopant_percent": 33, "on_its_neighbours_percent": 20, "can_hold_electrons": 6}], "dopant's_own_levels": [{"shell": "p", "range_at_its_few_k_points_eV": [0.62, 0.71], "on_the_dopant_percent": 34}, {"shell": "p", "range_at_its_few_k_points_eV": [1.02, 1.14], "on_the_dopant_percent": 32}], "energies_looked_at_eV": [-1.2, 6.7], "notes": ["The cell's own gap is narrower than that between these edges, since other states lie between them.", "Its k-mesh is too coarse to give a wide band's mean level or filling, and may part one such band into several entries."]}, "r²SCAN, a meta-GGA": {"k_mesh": "4×4×4, shifted off Γ", "spin": "It was run without spin.", "outcome": "It gives no free carriers.", "undoped_gap_eV": 2.605, "gap_change_eV": 0.106, "conduction_edge": {"shift_eV": -0.036, "weight_kept_percent": 93, "on_the_dopant_percent": 2.4, "split_between": [{"shift_eV": -0.185, "weight_percent": 28}, {"shift_eV": 0.029, "weight_percent": 68}]}, "valence_edge": {"shift_eV": -0.142, "weight_kept_percent": 80, "on_the_dopant_percent": 1.7, "split_between": [{"shift_eV": -0.142, "weight_percent": 80}, {"shift_eV": 0.96, "weight_percent": 16}]}, "gap_between_the_cell's_filled_and_empty_bands_at_the_k_points_run_eV": 1.46, "conduction_band_at_the_level_that_one_electron_for_each_dopant_would_reach": {"slope_over_the_undoped_band's": 0.98, "at_each_pair_of_k_points": [0.99, 0.97], "with_only_the_seven_nearest_put_down_to_the_array": 0.98, "with_the_array's_own_slowing": 0.98, "weight_kept_percent": 96, "on_the_dopant_percent": 2.9, "mostly_in_its_shell": "p", "on_the_replaced_atom_when_undoped_percent": 0.3}, "scattering_potential_for_electrons_eV_ang3": 92.0, "impurity_bands_in_the_gap": [{"mean_eV": 0.79, "range_eV": [0.56, 1.1], "filled_percent": 100, "on_the_dopant_percent": 33, "on_its_neighbours_percent": 20, "can_hold_electrons": 6}], "dopant's_own_levels": [{"shell": "p", "lies": "in the gap", "mean_eV": 0.79, "range_eV": [0.56, 1.1], "filled_percent": 100, "on_the_dopant_percent": 33}], "energies_looked_at_eV": [-1.1, 6.2], "notes": ["The cell's own gap is narrower than that between these edges, since other states lie between them."]}, "TASK, a meta-GGA made for band gaps": {"k_mesh": "4×4×4, shifted off Γ", "spin": "It was run without spin.", "outcome": "It gives no free carriers.", "undoped_gap_eV": 2.955, "gap_change_eV": 0.1, "conduction_edge": {"shift_eV": -0.044, "weight_kept_percent": 94, "on_the_dopant_percent": 2.4, "split_between": [{"shift_eV": -0.223, "weight_percent": 29}, {"shift_eV": 0.034, "weight_percent": 65}]}, "valence_edge": {"shift_eV": -0.144, "weight_kept_percent": 80, "on_the_dopant_percent": 1.7, "split_between": [{"shift_eV": -0.144, "weight_percent": 80}, {"shift_eV": 1.049, "weight_percent": 16}]}, "gap_between_the_cell's_filled_and_empty_bands_at_the_k_points_run_eV": 1.683, "conduction_band_at_the_level_that_one_electron_for_each_dopant_would_reach": {"slope_over_the_undoped_band's": 1.0, "at_each_pair_of_k_points": [1.0, 0.99], "with_only_the_seven_nearest_put_down_to_the_array": 1.0, "with_the_array's_own_slowing": 1.0, "weight_kept_percent": 95, "on_the_dopant_percent": 2.7, "mostly_in_its_shell": "p", "on_the_replaced_atom_when_undoped_percent": 0.3}, "scattering_potential_for_electrons_eV_ang3": 110.0, "impurity_bands_in_the_gap": [{"mean_eV": 0.87, "range_eV": [0.64, 1.19], "filled_percent": 100, "on_the_dopant_percent": 33, "on_its_neighbours_percent": 20, "can_hold_electrons": 6}], "dopant's_own_levels": [{"shell": "p", "lies": "in the gap", "mean_eV": 0.87, "range_eV": [0.64, 1.19], "filled_percent": 100, "on_the_dopant_percent": 33}], "energies_looked_at_eV": [-1.2, 6.6], "notes": ["The cell's own gap is narrower than that between these edges, since other states lie between them."]}, "LAK, a meta-GGA made for gaps and bonding": {"k_mesh": "4×4×4, shifted off Γ", "spin": "It was run without spin.", "outcome": "It gives no free carriers.", "undoped_gap_eV": 3.008, "gap_change_eV": 0.086, "conduction_edge": {"shift_eV": -0.054, "weight_kept_percent": 92, "on_the_dopant_percent": 2.4, "split_between": [{"shift_eV": -0.249, "weight_percent": 27}, {"shift_eV": 0.026, "weight_percent": 69}]}, "valence_edge": {"shift_eV": -0.14, "weight_kept_percent": 80, "on_the_dopant_percent": 1.7, "split_between": [{"shift_eV": -0.14, "weight_percent": 80}, {"shift_eV": 1.024, "weight_percent": 15}]}, "gap_between_the_cell's_filled_and_empty_bands_at_the_k_points_run_eV": 1.735, "conduction_band_at_the_level_that_one_electron_for_each_dopant_would_reach": {"slope_over_the_undoped_band's": 0.98, "at_each_pair_of_k_points": [0.99, 0.97], "with_only_the_seven_nearest_put_down_to_the_array": 0.98, "with_the_array's_own_slowing": 0.98, "weight_kept_percent": 95, "on_the_dopant_percent": 2.9, "mostly_in_its_shell": "p", "on_the_replaced_atom_when_undoped_percent": 0.3}, "scattering_potential_for_electrons_eV_ang3": 120.0, "impurity_bands_in_the_gap": [{"mean_eV": 0.87, "range_eV": [0.65, 1.16], "filled_percent": 100, "on_the_dopant_percent": 34, "on_its_neighbours_percent": 20, "can_hold_electrons": 6}], "dopant's_own_levels": [{"shell": "p", "lies": "in the gap", "mean_eV": 0.86, "range_eV": [0.65, 1.16], "filled_percent": 100, "on_the_dopant_percent": 34}], "energies_looked_at_eV": [-1.1, 6.6], "notes": ["The cell's own gap is narrower than that between these edges, since other states lie between them."]}, "agreement": "The methods agree on the number of free carriers. At the undoped lattice the gap widens in HSE06, r²SCAN, TASK and LAK."}, "run_times": ["PBEsol relaxation of a doped cell in VASP, 12 runs (72 atoms): 188 to 461 s each on 8 vCPUs (AMD EPYC, Intel Xeon).", "r²SCAN relaxation of a doped cell in VASP, 2 runs (72 atoms): 614 to 667 s each on 16 vCPUs (AMD EPYC).", "r²SCAN relaxation of a doped cell in VASP, 3 runs (72 to 128 atoms): 1,196 to 1,293 s each on 32 vCPUs (AMD EPYC).", "r²SCAN stress of the doped cell in VASP (128 atoms): 784 s on 32 vCPUs (Intel Xeon).", "r²SCAN stress of the undoped cell in VASP (128 atoms): 677 s on 32 vCPUs (AMD EPYC).", "r²SCAN bands of the doped cell in VASP (128 atoms): 856 s on 32 vCPUs (AMD EPYC).", "r²SCAN bands of the undoped cell in VASP (128 atoms): 882 s on 32 vCPUs (AMD EPYC).", "TASK bands of the doped cell in VASP (128 atoms): 974 s on 32 vCPUs (AMD EPYC).", "TASK bands of the undoped cell in VASP (128 atoms): 765 s on 32 vCPUs (AMD EPYC).", "LAK bands of the doped cell in VASP (128 atoms): 2,153 s on 32 vCPUs (AMD EPYC).", "LAK bands of the undoped cell in VASP (128 atoms): 744 s on 32 vCPUs (Intel Xeon).", "HSE06 bands of the doped cell in VASP (128 atoms): 5,727 s on 32 vCPUs (Intel Xeon).", "HSE06 bands of the undoped cell in VASP (128 atoms): 5,577 s on 32 vCPUs (AMD EPYC)."]}